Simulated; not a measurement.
{"formula": "Li8TaNb7O24", "space_group": "R3", "property": "dielectric response", "method": {"name": "r²SCAN perturbation theory, at 0 K", "program": "dft", "known_error": "In our tests against measurements, in r²SCAN, electronic permittivities under 5, in transition metals' compounds, were typically 10% off (4 crystals), and static ones from 20 to 40 were 16% off (20, mostly measured at room temperature)."}, "notes": ["But for a few atoms, the crystal's cell is nearly 4 copies of a smaller one. The smaller cell's bands and phonon branches are folded into this one's zone, so a gap may be direct, or a state or mode lie at Γ, only by that folding.", "The indices and the reflectance, at normal incidence, hold well below the gap and above the vibrations, and the polarisability is by Clausius and Mossotti's relation. A single permittivity is a mean over directions, and the single index and the reflectance follow from the mean electronic permittivity. The principal indices are listed lowest first, and the birefringence is their spread.", "Tensors have x along a and y in the plane of a and b, and a Born tensor is that of the atom at its site's listed position, with a row for each direction of the field. An element's sites are numbered in the structure's order.", "The listed frequencies are harmonic, at Γ and transverse, with each degenerate set given once. Stability away from Γ wasn't calculated.", "The static permittivity is for a cell that keeps its shape, so it leaves out any part from a piezoelectric strain.", "The values leave out spin–orbit coupling.", "The remaining notes are on the crystal's structure and ground state.", "In a wide-gap oxide of Ti, V, Nb, Ta, Mo or W, the gap in r²SCAN is typically 0 to 15% below the measured edge of absorption, by our tests."], "caution": "Some of these results are doubtful; see the notes after them.", "values": {"static_permittivity": 35.0, "electronic_permittivity": 4.88, "ionic_permittivity": 30.2, "refractive_index": 2.21, "principal_refractive_indices": [2.177, 2.224, 2.224], "birefringence": 0.047, "reflectance_below_the_gap": 0.142, "electronic_polarisability_Å3_per_formula_unit": 56.9, "static_permittivity_tensor": [[39.8, 0, 0], [0, 39.8, 0], [0, 0, 25.4]], "electronic_permittivity_tensor": [[4.94, 0, 0], [0, 4.94, 0], [0, 0, 4.74]], "born_charges_e": [{"site": "Li1", "mean": 1.14, "tensor": [[1.19, -0.25, 0], [0.25, 1.19, 0], [0, 0, 1.03]]}, {"site": "Li2", "mean": 1.14, "tensor": [[1.2, 0.26, 0], [-0.26, 1.2, 0], [0, 0, 1.03]]}, {"site": "Li3", "mean": 1.14, "tensor": [[1.19, 0.23, 0.02], [-0.25, 1.19, 0.01], [-0.01, -0.01, 1.04]]}, {"site": "Li4", "mean": 1.14, "tensor": [[1.18, -0.22, -0.02], [0.25, 1.21, -0.01], [-0.01, 0.01, 1.01]]}, {"site": "Ta", "mean": 7.16, "tensor": [[7.27, -1.54, 0], [1.54, 7.27, 0], [0, 0, 6.94]]}, {"site": "Nb1", "mean": 6.91, "tensor": [[7.12, 1.5, 0], [-1.5, 7.12, 0], [0, 0, 6.47]]}, {"site": "Nb2", "mean": 6.95, "tensor": [[7.11, 1.39, -0.02], [-1.54, 7.16, 0.02], [0.05, 0.03, 6.59]]}, {"site": "Nb3", "mean": 6.9, "tensor": [[7.13, -1.51, 0], [1.47, 7.1, -0.01], [-0.01, 0, 6.47]]}, {"site": "O1", "mean": -2.68, "tensor": [[-1.58, 0.26, -0.15], [0.34, -3.97, 1.76], [-0.16, 1.64, -2.5]]}, {"site": "O2", "mean": -2.68, "tensor": [[-3.13, 1.24, 1.45], [1.13, -2.43, -1.01], [1.35, -0.97, -2.49]]}, {"site": "O3", "mean": -2.68, "tensor": [[-1.58, 0.28, -0.15], [0.37, -3.94, 1.77], [-0.19, 1.66, -2.53]]}, {"site": "O4", "mean": -2.75, "tensor": [[-3.15, 1.14, 1.48], [1.05, -2.4, -0.98], [1.43, -0.98, -2.69]]}, {"site": "O5", "mean": -2.69, "tensor": [[-3.62, 0.86, 1.6], [0.96, -1.93, -0.77], [1.53, -0.7, -2.51]]}, {"site": "O6", "mean": -2.67, "tensor": [[-1.58, -0.25, 0.13], [-0.35, -3.95, 1.74], [0.14, 1.64, -2.48]]}, {"site": "O7", "mean": -2.74, "tensor": [[-3.18, -1.18, -1.47], [-1.15, -2.46, -1.01], [-1.38, -0.96, -2.57]]}, {"site": "O8", "mean": -2.68, "tensor": [[-3.63, -0.85, -1.59], [-0.93, -1.91, -0.75], [-1.5, -0.68, -2.5]]}], "infrared_active_frequencies_cm-1": [93, 95, 107, 112, 118, 119, 155, 164, 167, 176, 181, 211, 211, 217, 220, 220, 228, 247, 255, 256, 264, 265, 266, 267, 268, 275, 281, 282, 292, 293, 294, 295, 303, 313, 314, 318, 328, 329, 336, 338, 346, 358, 362, 364, 367, 367, 372, 373, 377, 392, 393, 401, 415, 420, 429, 430, 437, 442, 448, 457, 502, 505, 563, 565, 572, 575, 580, 587, 597, 626, 667, 692, 703, 855, 856, 872, 872, 893], "permittivity_that_each_adds": [0.04, 0.25, 0.03, 0.0, 0.04, 0.02, 12.6, 0.7, 0.01, 0.02, 0.01, 0.02, 0.0, 0.0, 0.0, 0.0, 0.23, 5.67, 0.08, 0.11, 1.36, 0.0, 1.34, 0.0, 1.15, 0.0, 0.01, 0.05, 0.01, 0.02, 0.0, 0.0, 0.0, 0.03, 0.0, 1.9, 0.0, 0.01, 0.0, 0.01, 0.04, 0.92, 0.04, 0.0, 0.0, 0.0, 0.22, 0.0, 0.0, 0.0, 0.01, 0.0, 0.0, 0.02, 0.04, 0.0, 0.07, 0.0, 0.01, 0.0, 0.0, 0.0, 0.1, 0.02, 0.07, 0.0, 1.89, 0.02, 0.01, 0.86, 0.05, 0.01, 0.0, 0.0, 0.0, 0.0, 0.0, 0.0], "other_optical_frequencies_cm-1": [], "highest_polar_longitudinal_frequency_cm-1": 893}, "structure": {"cell": {"a": 10.274, "c": 13.874}, "sites": [["Li", "3a", 0, 0, 0], ["Li", "3a", 0, 0, 0.4978], ["Li", "9b", 0.0001, 0.4999, 0.4984], ["Li", "9b", 0.1666, 0.8326, 0.3323], ["Ta", "3a", 0, 0, 0.7836], ["Nb", "3a", 0, 0, 0.2802], ["Nb", "9b", 0.0021, 0.5017, 0.281], ["Nb", "9b", 0.1666, 0.8334, 0.1135], ["O", "9b", 0.0222, 0.1717, 0.2171], ["O", "9b", 0.022, 0.3508, 0.7168], ["O", "9b", 0.0225, 0.6721, 0.2174], ["O", "9b", 0.0237, 0.8515, 0.7173], ["O", "9b", 0.1494, 0.4777, 0.217], ["O", "9b", 0.1497, 0.6719, 0.7173], ["O", "9b", 0.1616, 0.0185, 0.8834], ["O", "9b", 0.1615, 0.1445, 0.3839]], "relaxed_in": "r²SCAN", "starting_structure": "an ordered model of a disordered alloy, made by putting other elements into a structure from the Materials Project or the Crystallography Open Database and relaxing it with the learned potential PET-OMat"}, "ground_state": {"method": "r²SCAN", "program": "dft", "energy_above_hull_meV_per_atom": 0, "magnetic_order": "none"}, "notes_on_the_results": {"notes": ["The k-mesh may be coarse for the vibrations. It wasn't refined further, since a small error in their forces would change the static permittivity by under 4%.", "Of the 30.2 that the ions add to the mean permittivity, 12.6 comes from the vibration at 155 cm⁻¹ (kinetic energy 65% O and 27% Nb) and 5.67 from that at 247 cm⁻¹ (69% O, 19% Nb and 11% Li). The lowest vibration that adds 0.1 or more is at 95 cm⁻¹ (44% Ta, 42% Nb and 12% O), and adds 0.25. The polar vibrations' mean frequency, weighted by what each adds and taken over inverse squares, is 196 cm⁻¹.", "The lowest optical vibration's kinetic energy is 45% Nb, 40% Ta and 14% O, and the highest one's 99% O."]}, "run_times": {"this_property": ["r²SCAN DFPT Γ-point phonons, permittivity and Born charges with their ground state (40 atoms, 3×3×3 k-mesh, 3×3×3 k-mesh for the density and further k-points of its own for the field's response): 2.0 min on 16 vCPUs (AMD EPYC)."]}}